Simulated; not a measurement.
{"material": "P6₃/mmc RhTe(10-10) on P4₂/mnm TaO₂(100)", "family": "joints between two conductors", "design": {"substrate": "TaO2", "film": "RhTe", "fit": 1}, "method": "One abrupt interface between two stoichiometric slabs in vacuum, at 0 K, with the film strained to the substrate. Indices are on the axes of each space group's standard setting. Each crystal was relaxed beforehand in r²SCAN+rVV10 in VASP. The learned potential PET-MAD ranked its faces and endings, and with D3 chose the arrangement, and but for magnetic metals and some other magnets set the film's thinning and inner displacements and each slab's far face, which DFT holds as they are. r²SCAN+rVV10 in our DFT code (PAW, 480 eV, dipole correction) relaxed up to 6 Å on each side of the interface, and the same atoms of each slab alone, for up to three pairs of endings. The values are those of the pair with the highest work of separation less the cost of its two cuts, which is the potential's less what the bare slabs gain in DFT.", "check_against_measurements": {"summary": "The works were compared with published values for 30 pairs. The 6 pairs of solid elements, whose values rest on estimated surface energies, were 0.27 J/m² off (root mean square), but the 24 of a metal on a carbide, nitride or boride, mostly measured as liquid drops and then raised by 28% (the median by which the solid metals' calculated surface energies exceed their liquids' measured surface tensions), were 1.3 J/m² too high on average, and their differences hardly beat predicting none (1.15 against 1.26 J/m²). The work functions of 41 faces, nearly all of elements, were 0.31 eV off, and 0.11 eV too low on average. Works between other compounds, and the distance, are unchecked. About a fifth of the library was added after this comparison: most of its magnets, ordered alloys and semimetals, every crystal of over 24 atoms, and those with Pr, Nd or a noble gas.", "properties": {"work of separation": {"bar": "missed, with an error in a change of 1.18 J/m², against a bar of 0.45 and 1.44 for predicting no change", "least_change_taken_as_resolved": "1.45 J/m²"}, "contact potential": {"bar": "missed, with an error in a change of 0.41 eV, against a bar of 0.30 and 0.82 for predicting no change", "least_change_taken_as_resolved": "0.45 eV"}}}, "warnings": ["Nothing tests how far the two crystals would react in time, or whether this interface could be grown. Other faces, endings or oxygen contents can give very different values."], "substrate": {"formula": "TaO2", "space_group": "P4_2/mnm", "lattice_lengths_A": [4.948, 4.948, 2.853], "face": "(100)", "cells_in_the_ending": 1, "outer_planes_before_relaxing": "O, Ta at 1.1 Å, O at 2.1 Å, O at 2.5 Å", "on_the_relaxed_bare_face": "each element's outermost atom lies at a depth of 0.0 Å for O and 1.3 Å for Ta", "bare_work_function_eV": 4.73}, "film": {"formula": "RhTe", "space_group": "P6_3/mmc", "lattice_lengths_A": [4.006, 4.006, 5.693], "face": "(10-10)", "cells_in_the_ending": 1, "outer_planes_before_relaxing": "Te, Rh₂ at 1.2 Å, Te at 2.3 Å", "on_the_relaxed_bare_face": "each element's outermost atom lies at a depth of 0.0 Å for Te and 1.2 Å for Rh", "note": "The lattice lengths are the unstrained crystal's, and the bare levels the strained film's.", "bare_work_function_eV": 4.8}, "fit": "5 cells of RhTe(10-10) on 8 of TaO₂(100), with [0001] along [001], in 112.9 Å² and 200 atoms; the film is strained by +0.2% and −1.2% in the plane and +0.8% along its normal", "values": {"work_of_separation_J_per_m2": 0.29, "shortest_distance_across_A": 2.94, "contact_potential_eV": 0.07}, "standard_errors": {}, "definitions": {"work_of_separation_J_per_m2": "The energy to part the interface into two relaxed slabs, with the film still strained.", "shortest_distance_across_A": "The shortest distance between an atom of the substrate and one of the film.", "contact_potential_eV": "The film's work function less the substrate's, on the bare faces that join."}, "search": ["the learned potential PET-MAD, with D3's dispersion, relaxed 32 placings, and has a work of separation of 0.20 J/m² for this one", "TaO₂ ends, before relaxing and in one cell of its face, in O, Ta at 1.1 Å, O at 2.1 Å, O at 2.5 Å", "RhTe ends, before relaxing and in one cell of its face, in Te, Rh₂ at 1.2 Å, Te at 2.3 Å"], "other_endings": [], "bonding": "shortest distance across 2.94 Å (Te–O, the film's atom first); contacts within 1.17 times their covalent radii and 0.7 Å of both atoms' shortest: none", "structure": {"cell_A": [[5.707, 0.0, 0.0], [0.0, 19.792, 0.0], [0.0, 0.0, 40.32]], "symbols": "O Ta O O Ta O O Ta O O Ta O O Ta O O Ta O O Ta O O Ta O O Ta O O Ta O O Ta O O Ta O O Ta O O Ta O O Ta O O Ta O O Ta O O Ta O O Ta O O Ta O O Ta O O Ta O O Ta O O Ta O O Ta O O Ta O O Ta O O Ta O O Ta O O Ta O O Ta O O Ta O O Ta O O Ta O O Ta O O Ta O O Ta O O Ta O O Ta O O Ta O Te Rh Rh Te Te Rh Rh Te Te Rh Rh Te Te Rh Rh Te Te Rh Rh Te Te Rh Rh Te Te Rh Rh Te Te Rh Rh Te Te Rh Rh Te Te Rh Rh Te Te Rh Rh Te Te Rh Rh Te Te Rh Rh Te Te Rh Rh Te Te Rh Rh Te Te Rh Rh Te Te Rh Rh Te Te Rh Rh Te Te Rh Rh Te Te Rh Rh Te", "substrate_atoms": 120, "positions_from_the_learned_potential_A": [[1.43, 0.39, 6.64], [0.0, 19.74, 7.88], [1.43, 3.62, 8.57], [5.7, 1.28, 9.23], [1.43, 2.45, 10.25], [5.7, 3.62, 11.22], [1.42, 1.1, 11.67], [0.0, 0.0, 12.72], [1.43, 3.8, 13.71], [0.02, 1.27, 14.21], [1.31, 2.49, 15.2], [5.66, 3.73, 16.2], [1.42, 1.28, 16.87], [5.61, 0.09, 17.7], [1.44, 4.01, 18.33], [1.43, 5.33, 6.64], [0.0, 4.9, 7.88], [1.43, 8.56, 8.57], [5.7, 6.23, 9.23], [1.43, 7.4, 10.25], [5.7, 8.56, 11.22], [1.42, 6.05, 11.67], [0.0, 4.95, 12.72], [1.43, 8.76, 13.74], [0.01, 6.24, 14.2], [1.32, 7.44, 15.21], [5.7, 8.72, 16.18], [1.37, 6.23, 16.91], [5.58, 4.98, 17.7], [1.43, 9.35, 18.56], [1.43, 10.28, 6.64], [0.0, 9.84, 7.88], [1.43, 13.51, 8.57], [5.7, 11.18, 9.23], [1.43, 12.35, 10.25], [5.7, 13.51, 11.22], [1.42, 11.0, 11.67], [0.0, 9.9, 12.72], [1.44, 13.72, 13.71], [0.01, 11.22, 14.16], [1.32, 12.42, 15.18], [5.71, 13.69, 16.19], [1.5, 11.27, 16.86], [5.66, 10.08, 17.52], [1.44, 14.27, 18.57], [1.43, 15.23, 6.64], [0.0, 14.79, 7.88], [1.43, 18.46, 8.57], [5.7, 16.13, 9.23], [1.43, 17.3, 10.25], [5.7, 18.46, 11.22], [1.42, 15.95, 11.67], [0.0, 14.84, 12.72], [1.43, 18.65, 13.7], [0.01, 16.15, 14.18], [1.31, 17.36, 15.19], [5.69, 18.6, 16.21], [1.51, 16.2, 16.85], [5.67, 15.04, 17.57], [1.44, 18.96, 18.42], [4.28, 0.39, 6.64], [2.86, 19.74, 7.88], [4.28, 3.62, 8.57], [2.85, 1.28, 9.23], [4.28, 2.45, 10.25], [2.85, 3.62, 11.22], [4.28, 1.1, 11.67], [2.85, 0.0, 12.72], [4.27, 3.79, 13.68], [2.84, 1.36, 14.26], [4.39, 2.48, 15.16], [2.88, 3.6, 16.03], [4.24, 1.35, 16.84], [2.86, 19.75, 17.42], [4.07, 4.7, 18.86], [4.28, 5.33, 6.64], [2.86, 4.9, 7.88], [4.28, 8.56, 8.57], [2.85, 6.23, 9.23], [4.28, 7.4, 10.25], [2.85, 8.56, 11.22], [4.28, 6.05, 11.67], [2.85, 4.95, 12.72], [4.27, 8.77, 13.72], [2.84, 6.31, 14.27], [4.39, 7.44, 15.18], [2.86, 8.56, 16.14], [4.27, 6.29, 16.83], [2.84, 4.91, 17.41], [4.26, 9.7, 18.8], [4.28, 10.28, 6.64], [2.86, 9.84, 7.88], [4.28, 13.51, 8.57], [2.85, 11.18, 9.23], [4.28, 12.35, 10.25], [2.85, 13.51, 11.22], [4.28, 11.0, 11.67], [2.85, 9.9, 12.72], [4.27, 13.72, 13.7], [2.86, 11.28, 14.26], [4.4, 12.42, 15.17], [2.87, 13.56, 16.08], [4.2, 11.34, 16.85], [2.9, 9.93, 17.46], [4.25, 14.56, 18.79], [4.28, 15.23, 6.64], [2.86, 14.79, 7.88], [4.28, 18.46, 8.57], [2.85, 16.13, 9.23], [4.28, 17.3, 10.25], [2.85, 18.46, 11.22], [4.28, 15.95, 11.67], [2.85, 14.84, 12.72], [4.28, 18.65, 13.69], [2.85, 16.22, 14.26], [4.4, 17.35, 15.17], [2.87, 18.48, 16.02], [4.19, 16.26, 16.87], [2.89, 14.86, 17.46], [4.12, 19.49, 18.85], [3.27, 2.96, 33.68], [1.89, 4.94, 32.42], [4.64, 4.95, 32.42], [0.42, 6.92, 31.44], [3.27, 4.94, 30.19], [1.84, 6.92, 29.09], [4.7, 6.93, 29.09], [0.42, 4.95, 27.89], [3.27, 2.97, 26.76], [1.84, 4.92, 25.58], [4.69, 4.92, 25.58], [0.42, 6.91, 24.53], [3.28, 4.88, 23.24], [1.81, 2.97, 22.15], [4.75, 2.96, 22.16], [0.45, 5.05, 21.03], [3.27, 6.92, 33.68], [1.89, 8.9, 32.42], [4.64, 8.9, 32.42], [0.42, 10.88, 31.44], [3.27, 8.9, 30.19], [1.84, 10.88, 29.09], [4.7, 10.89, 29.09], [0.42, 8.9, 27.89], [3.27, 6.93, 26.76], [1.84, 8.91, 25.6], [4.69, 8.9, 25.6], [0.41, 10.9, 24.52], [3.27, 8.9, 23.28], [1.82, 6.92, 22.32], [4.74, 6.9, 22.33], [0.4, 8.86, 21.19], [3.27, 10.88, 33.68], [1.89, 12.85, 32.42], [4.64, 12.86, 32.42], [0.42, 14.84, 31.44], [3.27, 12.86, 30.19], [1.84, 14.84, 29.09], [4.7, 14.84, 29.09], [0.42, 12.86, 27.89], [3.27, 10.89, 26.76], [1.84, 12.89, 25.57], [4.68, 12.88, 25.57], [0.41, 14.86, 24.43], [3.25, 12.9, 23.22], [1.78, 10.88, 22.3], [4.73, 10.88, 22.31], [0.39, 12.79, 21.03], [3.27, 14.84, 33.68], [1.89, 16.81, 32.42], [4.64, 16.82, 32.42], [0.42, 18.8, 31.44], [3.27, 16.82, 30.19], [1.84, 18.8, 29.09], [4.7, 18.8, 29.09], [0.42, 16.82, 27.89], [3.27, 14.84, 26.76], [1.84, 16.83, 25.54], [4.68, 16.84, 25.53], [0.41, 18.8, 24.38], [3.26, 16.85, 23.15], [1.77, 14.85, 22.19], [4.73, 14.84, 22.19], [0.39, 16.8, 20.88], [3.27, 18.8, 33.68], [1.89, 0.98, 32.42], [4.64, 0.99, 32.42], [0.42, 2.96, 31.44], [3.27, 0.99, 30.19], [1.84, 2.96, 29.09], [4.7, 2.97, 29.09], [0.42, 0.99, 27.89], [3.27, 18.8, 26.76], [1.84, 0.98, 25.54], [4.69, 0.98, 25.53], [0.42, 2.95, 24.42], [3.28, 0.98, 23.15], [1.79, 18.81, 22.12], [4.74, 18.8, 22.13], [0.43, 1.05, 20.85]], "relaxed_positions_A": [[1.43, 0.39, 6.64], [0.0, 19.74, 7.88], [1.43, 3.62, 8.57], [5.7, 1.28, 9.23], [1.43, 2.45, 10.25], [5.7, 3.62, 11.22], [1.42, 1.1, 11.67], [0.0, 0.0, 12.72], [1.48, 3.8, 13.72], [0.03, 1.27, 14.18], [1.32, 2.48, 15.18], [5.68, 3.74, 16.19], [1.46, 1.3, 16.91], [5.64, 0.12, 17.63], [1.39, 4.22, 18.48], [1.43, 5.33, 6.64], [0.0, 4.9, 7.88], [1.43, 8.56, 8.57], [5.7, 6.23, 9.23], [1.43, 7.4, 10.25], [5.7, 8.56, 11.22], [1.42, 6.05, 11.67], [0.0, 4.95, 12.72], [1.47, 8.76, 13.74], [0.01, 6.22, 14.19], [1.31, 7.44, 15.2], [5.72, 8.8, 16.18], [1.46, 6.25, 16.94], [5.63, 5.05, 17.57], [1.29, 9.43, 18.54], [1.43, 10.28, 6.64], [0.0, 9.84, 7.88], [1.43, 13.51, 8.57], [5.7, 11.18, 9.23], [1.43, 12.35, 10.25], [5.7, 13.51, 11.22], [1.42, 11.0, 11.67], [0.0, 9.9, 12.72], [1.43, 13.75, 13.77], [0.04, 11.21, 14.11], [1.32, 12.38, 15.21], [5.71, 13.77, 16.19], [1.63, 11.31, 16.97], [5.68, 10.3, 17.31], [1.35, 14.39, 18.59], [1.43, 15.23, 6.64], [0.0, 14.79, 7.88], [1.43, 18.46, 8.57], [5.7, 16.13, 9.23], [1.43, 17.3, 10.25], [5.7, 18.46, 11.22], [1.42, 15.95, 11.67], [0.0, 14.84, 12.72], [1.43, 18.67, 13.73], [0.03, 16.17, 14.08], [1.31, 17.32, 15.21], [5.69, 18.6, 16.24], [1.65, 16.24, 16.93], [5.72, 15.22, 17.35], [1.42, 19.11, 18.52], [4.28, 0.39, 6.64], [2.86, 19.74, 7.88], [4.28, 3.62, 8.57], [2.85, 1.28, 9.23], [4.28, 2.45, 10.25], [2.85, 3.62, 11.22], [4.28, 1.1, 11.67], [2.85, 0.0, 12.72], [4.24, 3.8, 13.69], [2.85, 1.35, 14.24], [4.4, 2.49, 15.14], [2.87, 3.62, 16.11], [4.2, 1.37, 16.82], [2.9, 19.76, 17.48], [4.23, 4.66, 18.85], [4.28, 5.33, 6.64], [2.86, 4.9, 7.88], [4.28, 8.56, 8.57], [2.85, 6.23, 9.23], [4.28, 7.4, 10.25], [2.85, 8.56, 11.22], [4.28, 6.05, 11.67], [2.85, 4.95, 12.72], [4.23, 8.79, 13.74], [2.85, 6.3, 14.26], [4.4, 7.45, 15.17], [2.85, 8.53, 16.22], [4.17, 6.31, 16.82], [2.9, 4.91, 17.49], [4.35, 9.73, 18.69], [4.28, 10.28, 6.64], [2.86, 9.84, 7.88], [4.28, 13.51, 8.57], [2.85, 11.18, 9.23], [4.28, 12.35, 10.25], [2.85, 13.51, 11.22], [4.28, 11.0, 11.67], [2.85, 9.9, 12.72], [4.27, 13.69, 13.68], [2.81, 11.3, 14.19], [4.43, 12.4, 15.17], [2.91, 13.54, 16.19], [4.0, 11.08, 16.59], [2.84, 9.82, 17.59], [4.38, 14.52, 18.68], [4.28, 15.23, 6.64], [2.86, 14.79, 7.88], [4.28, 18.46, 8.57], [2.85, 16.13, 9.23], [4.28, 17.3, 10.25], [2.85, 18.46, 11.22], [4.28, 15.95, 11.67], [2.85, 14.84, 12.72], [4.28, 18.65, 13.7], [2.85, 16.2, 14.23], [4.43, 17.32, 15.18], [2.89, 18.51, 16.1], [4.06, 16.19, 16.81], [2.88, 14.78, 17.59], [4.21, 19.5, 18.87], [3.29, 3.07, 33.83], [1.92, 5.05, 32.57], [4.67, 5.06, 32.57], [0.44, 7.03, 31.59], [3.29, 5.05, 30.34], [1.86, 7.03, 29.24], [4.72, 7.04, 29.24], [0.44, 5.06, 28.04], [3.29, 3.08, 26.91], [1.86, 5.04, 25.75], [4.72, 5.04, 25.75], [0.44, 7.03, 24.68], [3.3, 5.03, 23.42], [1.85, 3.07, 22.42], [4.76, 3.07, 22.41], [0.46, 5.12, 21.29], [3.29, 7.03, 33.83], [1.92, 9.0, 32.57], [4.67, 9.01, 32.57], [0.44, 10.99, 31.59], [3.29, 9.01, 30.34], [1.86, 10.99, 29.24], [4.72, 10.99, 29.24], [0.44, 9.01, 28.04], [3.29, 7.04, 26.91], [1.86, 9.03, 25.76], [4.72, 9.03, 25.76], [0.44, 11.01, 24.64], [3.29, 9.04, 23.44], [1.85, 7.05, 22.5], [4.74, 7.04, 22.51], [0.42, 8.98, 21.32], [3.29, 10.99, 33.83], [1.92, 12.96, 32.57], [4.67, 12.97, 32.57], [0.44, 14.95, 31.59], [3.29, 12.97, 30.34], [1.86, 14.95, 29.24], [4.72, 14.95, 29.24], [0.44, 12.97, 28.04], [3.29, 10.99, 26.91], [1.86, 13.0, 25.73], [4.72, 12.99, 25.73], [0.43, 14.97, 24.58], [3.28, 13.01, 23.38], [1.83, 11.01, 22.44], [4.74, 11.01, 22.45], [0.42, 12.92, 21.17], [3.29, 14.95, 33.83], [1.92, 16.92, 32.57], [4.67, 16.93, 32.57], [0.44, 18.91, 31.59], [3.29, 16.93, 30.34], [1.86, 18.91, 29.24], [4.72, 18.91, 29.24], [0.44, 16.93, 28.04], [3.29, 14.95, 26.91], [1.86, 16.94, 25.72], [4.72, 16.94, 25.71], [0.44, 18.91, 24.56], [3.29, 16.95, 23.34], [1.83, 14.96, 22.36], [4.74, 14.97, 22.36], [0.43, 16.92, 21.07], [3.29, 18.91, 33.83], [1.92, 1.09, 32.57], [4.67, 1.1, 32.57], [0.44, 3.07, 31.59], [3.29, 1.1, 30.34], [1.86, 3.07, 29.24], [4.72, 3.08, 29.24], [0.44, 1.1, 28.04], [3.29, 18.91, 26.91], [1.86, 1.08, 25.72], [4.72, 1.08, 25.72], [0.44, 3.06, 24.62], [3.3, 1.07, 23.36], [1.83, 18.91, 22.34], [4.76, 18.91, 22.33], [0.46, 1.17, 21.12]], "largest_force_eV_per_A": 0.081}, "run_times": ["structure search with the learned potential PET-MAD and D3 (200 atoms): 482 s on 16 vCPUs (AMD EPYC).", "r²SCAN+rVV10 relaxation of a slab in our DFT code, 4 runs (80 to 200 atoms): 322 to 3,689 s each on 16 vCPUs (Intel Xeon).", "r²SCAN+rVV10 single point of a slab in our DFT code (200 atoms): 419 s on 60 vCPUs (Intel Xeon).", "r²SCAN+rVV10 single point of a slab in our DFT code, 2 runs (80 to 120 atoms): 120 to 132 s each on 16 vCPUs (Intel Xeon)."]}